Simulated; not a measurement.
{"formula": "CoN2F2", "space_group": "P-3m1", "property": "relaxed structure and formation energy", "method": {"name": "r²SCAN+rVV10", "program": "dft", "known_error": "On layered crystals in our tests, it missed measured formation enthalpies by 0.08 eV per atom and volumes by 1.9% on average; but in 131 F-rich crystals, r²SCAN+rVV10, mostly without a U, made every volume smaller than the measured one, by 6% on average. Its competing phases and elements may have used any of our builds. Put on one zero, their energies agreed within 0.13 meV per atom in nine of ten, but about one magnetic run in fifty ended in another state."}, "notes": ["A learned potential took the relaxation's first steps, and DFT finished it. No distortion of lower symmetry was looked for, except any that an order of spins or orbitals brings, so the crystal may be unstable against one.", "The hull is built from a list of measured and predicted phases of these elements, in the same method. Most of those were relaxed by a learned potential and then loosely by DFT, which in a few left the potential's cell as it was.", "In our tests the cohesive energies of 22 transition metals missed by 0.4 eV per atom on average, and a compound carries its elements' errors in proportion.", "Its gap is called direct or indirect in the zone of the magnetic cell, which is 4 times as large as the crystal's primitive cell and folds its bands.", "Without a U, the gap in r²SCAN+rVV10 of a compound with moments on an open d shell can be several times too narrow.", "r²SCAN+rVV10 can choose the wrong magnetic order, or give one to a crystal that really has none."], "values": {"formation_energy_eV_per_atom": -1.306, "energy_above_hull_meV_per_atom": 69, "cohesive_energy_eV_per_atom": 4.58, "band_gap_eV": 2.02, "gap_is_direct": true, "least_direct_gap_eV": 2.02, "density_g_per_cm3": 3.05, "volume_Å3_per_atom": 13.58, "magnetic_order": "antiferromagnetic", "kind_of_order_is_decided_in_this_method": true, "net_moment_μB_per_formula_unit": 0.0, "dimensions_of_bonding": 2, "is_polar": false, "nearest_neighbours_Å": {"N–N": 1.09, "Co–F": 2.05}, "neighbours": {"Co": "6 F at 2.05 Å [CoF₆ octahedron, angles 78 to 102°]", "N": "1 N at 1.09 Å", "F": "3 Co at 2.05 Å"}, "shortest_distances_of_other_pairs_Å": {"Co–Co": 3.2}, "lowest_mixture_of_other_formulas": [{"formula": "CoF2", "space_group": "P4_2/mnm", "share_of_atoms": 0.6, "formation_energy_eV_per_atom": -2.26, "structure_is_from": "the Materials Project"}, {"formula": "N2", "space_group": "P4_2/mnm", "share_of_atoms": 0.4, "formation_energy_eV_per_atom": -0.047, "structure_is_from": "the Materials Project"}], "energy_above_that_mixture_meV_per_atom": 69}, "structure": {"cell": {"a": 3.197, "c": 7.674}, "sites": [["Co", "1a", 0, 0, 0], ["N", "2c", 0, 0, 0.4288], ["F", "2d", "1/3", "2/3", 0.1176]], "relaxed_in": "r²SCAN+rVV10", "before_relaxation": {"source": "a calculated one from the Alexandria database", "space_group": "C2/m", "cell": {"a": 5.626, "b": 3.236, "c": 8.587, "beta": 91.11}, "sites": [["Co", "2a", 0, 0, 0], ["N", "4i", 0.003, 0, 0.4353], ["F", "4i", 0.3301, 0, 0.8917]]}}, "notes_on_the_results": {"notes": ["The crystal's relaxation began in space group C2/m with 5 atoms in the primitive cell, and ended within 0.03 Å of the higher symmetry of space group P-3m1.", "Through its 6 F, Co shares edges with 6 Co. That count leaves out N.", "The strongest bonds, judged by their lengths, form layers and separate N₂ groups, and the shortest contact between those is N–F at 3.02 Å.", "The formation energy is relative to ferromagnetic fcc Co (lower in r²SCAN+rVV10 than its usual form), N₂ molecules and F₂ molecules.", "Another structure of this formula, one from Alexandria in space group C2/m, is level with the crystal, and has nearly the same volume."]}, "run_times": {"relaxation_and_ground_state": ["The learned potential PET-OMat, first guess at the structure, which DFT may not use (5 atoms): 12 s on 4 vCPUs (AMD EPYC).", "r²SCAN+rVV10 single point, 10 runs: from 5 s (5 atoms, 147 k-points, light settings) to 9 s (10 atoms, 64 k-points, spin-polarised, light settings) on 4 vCPUs (AMD EPYC), summing to 68 s.", "r²SCAN+rVV10 single point, 10 runs (spin-polarised, light settings): from 5 s (20 atoms, 32 k-points) to 10 s (10 atoms, 288 k-points) on 16 vCPUs (AMD EPYC), summing to 72 s.", "r²SCAN+rVV10 relaxation, 12 runs (spin-polarised): from 7 s (5 atoms, 147 k-points, 2 steps) to 32 s (20 atoms, 36 k-points, 11 steps) on 16 vCPUs (AMD EPYC), summing to 3.0 min.", "r²SCAN+rVV10 single point with band energies, 2 runs (20 atoms, 144 k-points, spin-polarised): 23 s (bands at 36 k-points) and 30 s (bands at 150 k-points) on 16 vCPUs (AMD EPYC).", "Together these used 86 vCPU-minutes."]}}